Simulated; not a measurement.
{"material": "amorphous Ti₃₆Si₃₄Nb₃₀ oxide", "family": "optical oxide films and glasses", "design": {"base": "Nb", "second": "Si", "second_percent": 34, "third": "Ti", "third_percent": 36, "fourth": null, "fourth_percent": 0}, "nominal_atomic_percent": {"Nb": 9.52, "O": 68.25, "Si": 10.79, "Ti": 11.43}, "method": "One cell of this glass, which learned potentials quenched from the melt and DFT then relaxed. One cell's values scatter about the glass's. Springs kept the hot anions from pairing. So fast a quench leaves more disorder than a real glass has, and the composition may really crystallise or unmix. VASP then calculated the cells in r²SCAN+rVV10 at one k-point, without spin. A cell counts as relaxed if no force is over 0.15 eV/Å. A learned potential proposes how the ions follow a strain or a field, and directions in which it slides are pinned. That can leave one cell's modulus a fifth too high. The moduli are Voigt's averages, an upper bound. Neighbours are counted within 1.32 times the cation's usual distance to its three nearest anions, and their means are over the cations. The mean bond length averages each kind of bond's median. The formation energy is from the elements' crystals and molecules, whose runs had their own cutoff and k-meshes, with no correction. The electrons' responses are plain r²SCAN's. The spectrum is of independent electrons on a finer mesh, with the empty bands raised by HSE06's shift. Tauc's line is fitted where α is 30,000 to 200,000 per cm, and no gap is given where it ends well below the cells' lowest transitions. The index is at 633 nm, from ε∞ in a finite field, with that spectrum's dispersion.", "check_against_measurements": {"summary": "Against measurements on dense films and bulk glasses of oxides and oxynitrides, this method's mean error, and its root-mean-square error in a change, were: density 1% low and 5% (45 cases); Young's modulus 18% low and 21% (29 cases); index 1% high and 3% (34 cases); dielectric constant κ 3% low and 37% (76 cases); Tauc gap 13% low and 23% (31 cases, and 1 with no value). Over amorphous materials of all sorts, they were 1% high and 2% for 50 bond lengths, and 1% high and 13% for 53 coordination numbers. No formation energy or thermal conductivity was compared.", "properties": {"density": {"bar": "met", "least_change_taken_as_resolved": "12%"}, "Young's modulus": {"bar": "missed, with an error in a change of 21% (23% among films), against a bar of 11% and 64% for predicting no change", "least_change_taken_as_resolved": "26%"}, "refractive index": {"bar": "missed, with an error in a change of 4.1% among films, against a bar of 3.5% and 19% for predicting no change", "least_change_taken_as_resolved": "7%"}, "dielectric constant κ": {"bar": "missed, with an error in a change of 37% (45% among films), against a bar of 15% and 90% for predicting no change", "least_change_taken_as_resolved": "57%"}, "Tauc gap": {"bar": "missed, with an error in a change of 23%, against a bar of 9% and 39% for predicting no change", "least_change_taken_as_resolved": "26%"}, "mean bond length": {"bar": "missed, with an error in a change of 2.7% among films, against a bar of 2% and 22% for predicting no change", "least_change_taken_as_resolved": "4%"}, "mean coordination number": {"bar": "missed, with an error in a change of 13% (15% among films), against a bar of 10% and 69% for predicting no change", "least_change_taken_as_resolved": "17%"}}}, "atoms_in_the_cell": {"Nb": 10, "O": 71, "Si": 11, "Ti": 12}, "density_g_per_cm3": 3.445, "youngs_modulus_gpa": 88.648, "mean_coordination": 4.909, "mean_bond_length_angstrom": 1.846, "formation_energy_ev_per_atom": -3.027, "static_dielectric_constant": 12.886, "refractive_index": 1.971, "tauc_gap_ev": 4.382, "bulk_modulus_gpa": 55.748, "shear_modulus_gpa": 35.891, "electronic_dielectric_constant": 3.718, "hse06_gap_between_levels_at_gamma_ev": 4.277, "failures": [], "structure_from_the_learned_potential": {"cubic_cell_side_angstrom": 11.309, "positions_angstrom": {"Nb": [[9.483, 0.657, 7.822], [9.585, 5.392, 5.988], [8.858, 7.911, 3.426], [10.948, 8.8, 6.273], [3.863, 11.266, 10.294], [3.394, 11.137, 2.543], [5.084, 7.757, 9.19], [5.264, 4.685, 9.949], [1.29, 4.797, 2.274], [7.253, 2.571, 5.717]], "O": [[9.911, 2.113, 3.185], [10.525, 10.737, 6.878], [10.895, 6.926, 11.107], [8.873, 3.182, 1.069], [9.544, 7.79, 1.83], [8.039, 9.642, 3.571], [10.656, 8.515, 4.242], [5.5, 0.577, 9.319], [1.301, 9.448, 5.158], [9.772, 9.427, 11.073], [5.403, 9.515, 3.203], [5.638, 2.914, 10.376], [10.199, 4.269, 10.455], [10.763, 4.944, 1.703], [3.236, 4.93, 2.389], [8.447, 5.723, 0.593], [7.972, 6.506, 6.959], [10.968, 2.166, 7.838], [5.434, 7.34, 7.236], [5.639, 5.235, 0.592], [0.827, 8.82, 7.823], [7.276, 7.99, 0.262], [6.874, 4.176, 8.749], [3.641, 9.397, 6.208], [7.838, 10.916, 7.925], [1.909, 0.527, 2.089], [1.93, 6.32, 0.766], [6.411, 2.729, 3.994], [9.581, 4.696, 7.902], [9.733, 0.639, 0.906], [3.906, 10.553, 0.646], [1.53, 3.367, 0.992], [1.324, 3.077, 9.722], [8.308, 1.966, 8.936], [2.78, 6.159, 6.346], [6.388, 6.309, 9.48], [0.918, 5.147, 8.286], [3.111, 1.619, 10.755], [7.183, 7.037, 2.955], [6.454, 9.181, 5.614], [10.435, 3.891, 5.229], [8.936, 6.991, 9.467], [2.565, 10.409, 9.248], [10.781, 6.886, 6.417], [2.149, 3.155, 6.686], [4.377, 7.362, 4.483], [4.185, 6.717, 10.436], [0.782, 8.554, 1.57], [10.097, 0.169, 9.581], [6.465, 0.272, 4.382], [1.645, 8.346, 10.373], [2.963, 9.009, 2.951], [9.02, 8.793, 6.339], [2.073, 0.177, 6.794], [9.15, 6.267, 4.427], [6.965, 8.68, 8.668], [3.276, 8.011, 8.332], [0.944, 3.523, 3.581], [6.05, 2.252, 7.081], [1.227, 6.557, 3.383], [7.868, 4.25, 5.845], [3.473, 4.267, 10.987], [8.72, 1.519, 6.129], [7.752, 10.971, 10.745], [4.75, 7.296, 1.821], [0.309, 1.534, 5.099], [3.182, 11.264, 4.448], [4.052, 4.675, 8.466], [5.065, 9.526, 9.888], [4.856, 1.132, 2.433], [7.555, 1.231, 2.174]], "Si": [[6.272, 1.362, 3.145], [2.013, 8.881, 8.915], [10.993, 2.727, 4.217], [6.605, 9.973, 4.225], [9.599, 4.563, 0.632], [9.387, 10.983, 10.953], [0.964, 7.556, 0.284], [2.546, 10.428, 5.661], [9.043, 1.78, 1.835], [2.358, 3.074, 10.952], [4.405, 8.209, 3.123]], "Ti": [[1.104, 1.702, 6.694], [11.127, 3.858, 8.962], [6.811, 6.626, 1.236], [3.814, 5.82, 0.964], [2.503, 4.79, 7.472], [8.116, 5.69, 8.609], [6.612, 2.308, 8.884], [9.217, 7.696, 11.154], [6.782, 10.465, 9.348], [1.079, 8.296, 3.322], [7.381, 8.308, 6.92], [3.923, 7.591, 6.248]]}}, "structure_relaxed_by_dft": {"cubic_cell_side_angstrom": 11.243, "positions_angstrom": {"Nb": [[9.401, 0.568, 7.671], [9.493, 5.399, 5.893], [8.799, 8.005, 3.491], [10.947, 8.702, 6.145], [3.779, 11.146, 10.26], [3.346, 11.127, 2.531], [5.157, 7.761, 9.205], [5.261, 4.647, 9.916], [1.337, 4.702, 2.321], [7.104, 2.618, 5.601]], "O": [[9.851, 1.997, 3.17], [10.465, 10.6, 6.79], [10.787, 6.782, 11.179], [8.879, 3.119, 1.047], [9.398, 7.932, 1.847], [8.019, 9.765, 3.594], [10.713, 8.431, 4.136], [5.273, 0.54, 9.089], [1.343, 9.432, 5.13], [9.788, 9.311, 10.898], [5.413, 9.554, 3.195], [5.413, 2.796, 10.229], [10.199, 4.239, 10.433], [10.733, 4.876, 1.8], [3.285, 4.805, 2.393], [8.434, 5.672, 0.73], [8.018, 6.579, 6.957], [10.81, 2.133, 7.821], [5.518, 7.444, 7.232], [5.66, 5.15, 0.625], [0.858, 8.719, 7.722], [7.173, 7.84, 0.245], [6.979, 3.99, 8.843], [3.647, 9.418, 6.264], [7.961, 10.376, 7.618], [1.826, 0.533, 2.113], [1.948, 6.227, 0.787], [6.407, 2.88, 3.821], [9.583, 4.634, 7.816], [9.67, 0.545, 0.885], [3.837, 10.428, 0.687], [1.494, 3.349, 0.944], [1.409, 3.087, 9.534], [7.725, 1.231, 8.765], [2.791, 6.207, 6.371], [6.38, 6.201, 9.332], [0.925, 5.295, 8.371], [3.045, 1.571, 10.73], [7.114, 7.149, 3.04], [6.421, 9.317, 5.644], [10.275, 3.848, 5.135], [8.914, 6.833, 9.474], [2.465, 10.3, 9.246], [10.79, 6.79, 6.317], [2.023, 3.296, 6.663], [4.437, 7.397, 4.511], [4.253, 6.696, 10.444], [0.822, 8.482, 1.544], [9.955, 0.202, 9.479], [6.381, 0.454, 4.353], [1.572, 8.153, 10.261], [3.002, 8.993, 2.945], [9.017, 8.661, 5.956], [2.066, 0.254, 6.81], [9.116, 6.241, 4.319], [6.991, 8.642, 8.78], [3.337, 7.962, 8.343], [0.969, 3.403, 3.598], [5.789, 2.36, 6.876], [1.331, 6.488, 3.377], [7.728, 4.274, 5.879], [3.466, 4.26, 10.929], [8.548, 1.545, 6.145], [7.671, 10.745, 10.697], [4.749, 7.241, 1.863], [0.254, 1.503, 5.169], [3.2, 0.011, 4.45], [4.088, 4.694, 8.423], [5.09, 9.547, 9.87], [4.77, 1.233, 2.358], [7.477, 1.216, 2.089]], "Si": [[6.199, 1.473, 3.036], [2.001, 8.761, 8.855], [10.903, 2.655, 4.209], [6.575, 10.078, 4.233], [9.599, 4.528, 0.69], [9.315, 10.848, 10.851], [0.95, 7.432, 0.297], [2.559, 10.44, 5.678], [8.999, 1.707, 1.801], [2.346, 3.057, 10.849], [4.452, 8.218, 3.135]], "Ti": [[1.074, 1.776, 6.744], [11.072, 3.924, 8.898], [6.796, 6.546, 1.341], [3.823, 5.766, 0.992], [2.468, 4.872, 7.512], [8.079, 5.623, 8.522], [6.274, 2.234, 8.693], [9.143, 7.621, 11.123], [6.788, 10.539, 9.173], [1.176, 8.23, 3.279], [7.444, 8.521, 6.935], [3.982, 7.622, 6.272]]}}, "run_times": ["melt and quench on the learned potential PET-MAD-S 1.6 (with VASP's single points, to correct its pressure), 6 runs (101 to 104 atoms): 5,578 to 11,162 s each on 4 vCPUs (AMD EPYC).", "r²SCAN+rVV10 relaxation in VASP, 6 runs (101 to 104 atoms): 428 to 1,501 s each on 16 vCPUs (AMD EPYC, Intel Xeon).", "r²SCAN response to a field in VASP, 4 runs (101 to 104 atoms): 1,386 to 4,418 s each on 16 vCPUs (AMD EPYC, Intel Xeon).", "r²SCAN+rVV10 force constants in VASP, 4 runs (101 to 104 atoms): 600 to 1,003 s each on 16 vCPUs (AMD EPYC, Intel Xeon).", "r²SCAN+rVV10 elastic constants in VASP, 5 runs (101 to 104 atoms): 943 to 1,771 s each on 16 vCPUs (AMD EPYC, Intel Xeon).", "HSE06 levels in VASP, 4 runs (101 to 104 atoms): 236 to 378 s each on 16 vCPUs (AMD EPYC, Intel Xeon).", "r²SCAN optical spectrum in VASP, 4 runs (101 to 104 atoms): 676 to 1,191 s each on 16 vCPUs (AMD EPYC, Intel Xeon).", "r²SCAN+rVV10 elastic constants in VASP, with no result: 983 s on 16 vCPUs (AMD EPYC).", "r²SCAN response to a field in VASP (again, by damped steps, as the Born charges had missed their sum rule) (104 atoms): 2,676 s on 16 vCPUs (Intel Xeon)."]}